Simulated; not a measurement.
{"material": "amorphous Ag₂₅Ge₉Te₆₆", "nominal_atomic_percent": {"Ag": 25.0, "Ge": 9.0, "Te": 66.0}, "how_its_cells_were_made": "The learned potential PET-MAD-S 1.6 cooled 6 melts of about 100 atoms (starting temperature 1000 to 1100 K) at 7.5 to 8.7 K/ps, under 1 GPa and with its pressure corrected to DFT's, to 45% of their starting temperature, and then to 300 K in a few ps. VASP, in r²SCAN+rVV10 without spin, then relaxed each glass's atoms and volume at 0 K. The melts were cooled under a load, which was chosen to bring six trial glasses near their measured densities. So fast a quench leaves more disorder than a real glass has, and the composition may really crystallise or unmix.", "cell": "Number 6 of 6. One cell's values scatter about the glass's.", "atoms_in_the_cell": {"Ag": 26, "Ge": 9, "Te": 68}, "structure": {"method": "A learned potential's quench, last relaxed in r²SCAN+rVV10 by our DFT code.", "cubic_cell_side_angstrom": 14.477, "positions_angstrom": {"Ag": [[7.41, 12.7, 8.74], [12.42, 12.3, 5.53], [13.47, 8.09, 1.81], [0.68, 6.16, 0.61], [8.17, 12.81, 11.66], [7.66, 7.19, 4.95], [2.87, 13.89, 5.34], [4.2, 6.09, 12.2], [14.42, 11.81, 8.44], [2.81, 0.95, 2.94], [13.89, 3.99, 6.69], [4.32, 11.62, 6.25], [3.47, 5.52, 9.32], [12.52, 9.26, 5.74], [5.83, 0.68, 9.18], [13.9, 9.88, 11.1], [1.74, 1.57, 9.53], [8.15, 7.33, 0.17], [1.63, 7.92, 8.37], [9.55, 1.38, 5.62], [7.27, 1.24, 0.29], [11.33, 13.97, 14.07], [13.58, 4.12, 13.32], [9.99, 10.61, 5.19], [3.7, 14.27, 12.63], [5.37, 3.43, 0.65]], "Ge": [[12.41, 13.42, 9.65], [4.21, 6.65, 5.97], [7.11, 6.33, 8.26], [5.33, 12.95, 2.03], [7.41, 13.13, 3.5], [2.03, 12.07, 0.54], [9.49, 2.0, 10.86], [3.1, 3.03, 6.07], [4.02, 9.75, 11.57]], "Te": [[1.02, 13.3, 12.62], [1.42, 2.86, 14.11], [2.99, 2.4, 11.83], [12.06, 6.15, 11.51], [14.46, 5.03, 10.75], [11.98, 3.99, 2.77], [0.72, 1.75, 5.6], [4.65, 12.66, 9.05], [13.42, 7.32, 7.67], [12.01, 8.44, 9.77], [6.32, 9.62, 5.78], [11.84, 0.69, 6.86], [4.07, 2.87, 8.66], [9.43, 7.29, 7.2], [3.96, 8.4, 3.92], [10.18, 4.59, 6.51], [12.38, 5.66, 5.02], [4.87, 7.86, 8.28], [0.27, 8.67, 13.57], [10.22, 9.14, 13.89], [1.9, 7.11, 11.04], [5.99, 3.88, 12.37], [7.37, 4.12, 2.5], [9.22, 6.82, 2.72], [7.52, 2.09, 7.41], [8.28, 1.53, 3.18], [6.46, 13.53, 5.94], [1.62, 11.45, 10.67], [9.69, 14.06, 9.65], [7.08, 1.14, 11.76], [3.22, 9.69, 14.22], [1.95, 5.47, 6.75], [9.33, 3.12, 0.26], [9.93, 10.61, 11.56], [3.48, 5.62, 0.48], [12.19, 5.75, 0.61], [5.84, 11.04, 0.27], [5.4, 7.11, 1.97], [6.15, 8.05, 12.57], [11.19, 8.9, 3.22], [8.62, 13.25, 14.4], [14.0, 12.84, 3.42], [12.3, 0.24, 2.15], [10.22, 13.35, 3.91], [12.3, 12.17, 12.15], [0.56, 9.88, 4.61], [0.71, 0.58, 1.14], [1.91, 10.28, 6.99], [4.96, 1.29, 4.84], [3.31, 11.97, 3.41], [10.07, 11.28, 1.42], [3.52, 3.86, 3.42], [5.36, 12.14, 11.87], [13.65, 1.38, 10.61], [11.78, 11.14, 7.85], [11.4, 2.05, 12.89], [6.14, 4.92, 5.79], [12.14, 2.87, 8.61], [0.69, 3.93, 3.05], [14.12, 10.76, 0.97], [1.26, 14.21, 7.56], [8.23, 4.0, 9.23], [8.45, 10.42, 7.51], [7.7, 10.42, 3.38], [8.05, 7.62, 10.61], [0.7, 6.74, 3.62], [4.6, 0.6, 0.69], [8.61, 5.09, 12.83]]}}, "density": {"method": "The volume that VASP's r²SCAN+rVV10 gave after the learned potential's quench.", "known_error": "It was about 4% under the measured density in 32 chalcogenide glasses and films.", "g_per_cm3": 6.64}, "thermal_conductivity": {"method": "Calculated by the harmonic theory of Allen and Feldman, in r²SCAN+rVV10 without spin, by our plane-wave PAW DFT code. That relaxed the cell's atoms again at its volume, to 0.003 eV/Å, and found its force constants by perturbation theory, at 420 eV and Γ. They were interpolated to 4×4×4 wavevectors. The long-ranged forces of the Born charges are left out in this cell, where the filled and empty levels at that k-point, which may be a defect's, lie within 0.5 eV, and the levels there are smeared by 0.05 eV. A mode's diffusivity sums its couplings to the others by the heat flux, and we gave that sum's delta function a Gaussian's standard deviation of 0.28 meV, which is four spacings of the lower half of the modes. The modes have Bose–Einstein statistics, and the structure is frozen at every temperature. Anharmonicity, the long free paths of sound waves, any electrons' heat and a film's interfaces are left out.", "known_error": "It usually reads low, and it failed its check on changes. For about 35 chalcogenide glasses and films at room temperature, it gave a median of about 0.75 of the measured value, and 0.6 to 1.15 for eight in ten. Most bulk selenides read about 0.7, as did Ge₂Sb₂Te₅, the best-measured film, while one laboratory's films and two Te-rich glasses mostly read high. It followed the changes among bulk Ge–Ga–Se glasses, but among like tellurides it did worse than assuming none. Other temperatures are unchecked, and many such glasses soften or crystallise below 600 K.", "at_300_k_w_per_m_k": 0.182, "along_x_y_and_z_at_300_k_w_per_m_k": [0.179, 0.182, 0.184], "by_temperature_w_per_m_k": {"100 K": 0.17, "150 K": 0.177, "200 K": 0.18, "250 K": 0.181, "300 K": 0.182, "400 K": 0.182, "500 K": 0.183, "600 K": 0.183}}, "run_times": ["r²SCAN+rVV10 relaxation, perturbation theory and Allen–Feldman sums in our DFT code (103 atoms): 4,388 s on 16 vCPUs (AMD EPYC)."]}